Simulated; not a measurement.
{"formula": "C16H14Cl3N3O", "space_group": "P-1", "property": "relaxed structure and formation energy", "method": {"name": "r²SCAN+rVV10", "program": "dft", "known_error": "On molecular and organic crystals with hydrogen in our tests, none with a Hubbard U, it put 14 formation energies 0.1 eV per atom below their measured enthalpies, and made volumes 5% too small, on average. Its competing phases and elements may have used any of our builds. Put on one zero, their energies agreed within 0.13 meV per atom in nine of ten, but about one magnetic run in fifty ended in another state."}, "notes": ["The hull is built from a list of measured and predicted phases of these elements, in the same method. Most of those were relaxed by a learned potential and then loosely by DFT, which in a few left the potential's cell as it was.", "The formation energy leaves out zero-point energy, which matters with so much hydrogen, and in our tests those of compounds rich in N–H bonds lay 0.06 to 0.19 eV per atom below their measured enthalpies.", "The cohesive energy is relative to free atoms, and not to free molecules.", "An organic compound can lie far above the hull and still keep, since its bonds change only over high barriers.", "The groups are judged by their atoms' distances, and leave out bonds to metals.", "A label such as C1 counts that element's sites, in the structure's order.", "The formation energy is relative to graphite, H₂ molecules, O₂ molecules, N₂ molecules and Cl₂ molecules.", "Our list of phases has no other structure of this formula, so none was compared.", "In a crystal of molecules, the gap in r²SCAN+rVV10 was typically 35 to 45% narrower than by G₀W₀ in our tests."], "values": {"formation_energy_eV_per_atom": -0.142, "energy_above_hull_meV_per_atom": 288, "cohesive_energy_eV_per_atom": 4.93, "band_gap_eV": 2.27, "gap_is_direct": false, "least_direct_gap_eV": 2.3, "density_g_per_cm3": 1.59, "volume_Å3_per_atom": 10.49, "magnetic_order": "none", "covalent_groups_of_non_metals_per_formula_unit": {"C16H12Cl2N3": 1, "H2O": 1}, "dimensions_of_bonding": 0, "is_polar": false, "nearest_neighbours_Å": {"H–O": 0.98, "H–N": 1.03, "C–H": 1.08, "C–N": 1.29, "C–C": 1.37, "C–Cl": 1.73, "H–Cl": 2.14}, "neighbours": {"C1, C3, C9, C11, C12, C13, C14 and C16": "1 H at 1.08 to 1.09 Å and 2 C at 1.37 to 1.41 Å (C–C–C 118 to 122°)", "C2 and C15": "1 H at 1.08 to 1.09 Å, 1 N at 1.29 to 1.33 Å and 1 C at 1.37 to 1.45 Å (N–C–C 120 to 122°)", "C4 and C10": "2 C at 1.38 to 1.40 Å (122° apart) and 1 Cl at 1.73 Å", "C5 and C8": "1 N at 1.35 to 1.37 Å and 2 C at 1.40 to 1.44 Å", "C6 and C7": "3 C at 1.40 to 1.45 Å", "H1, H2, H4, H5, H6, H8, H9, H11, H12 and H13": "1 C at 1.08 to 1.09 Å", "H3": "1 N at 1.03 Å, facing 1 Cl at 2.23 Å (N–H···Cl 166°)", "H7": "1 N at 1.05 Å, facing 1 O at 1.64 Å (N–H···O 167°)", "H10 and H14": "1 O at 0.98 Å, facing 1 Cl at 2.14 to 2.15 Å (O–H···Cl 168 to 170°)", "O": "2 H at 0.98 Å (107° apart)", "N1": "1 H at 1.03 Å, 1 C at 1.35 Å and 1 N at 1.35 Å (C–N–N 120°)", "N2": "1 C at 1.29 Å and 1 N at 1.35 Å (C–N–N 115°)", "N3": "1 H at 1.05 Å and 2 C at 1.33 and 1.37 Å (C–N–C 122°)", "Cl1 and Cl2": "1 C at 1.73 Å", "Cl3": "2 H at 2.14 and 2.15 Å (70° apart)"}, "lowest_mixture_of_other_formulas": [{"formula": "NH4Cl", "space_group": "P-43m", "share_of_atoms": 0.486, "formation_energy_eV_per_atom": -0.706, "structure_is_from": "the Materials Project"}, {"formula": "C", "share_of_atoms": 0.432}, {"formula": "H2O", "space_group": "R-3", "share_of_atoms": 0.081, "formation_energy_eV_per_atom": -1.067, "structure_is_from": "the Materials Project"}], "energy_above_that_mixture_meV_per_atom": 288}, "structure": {"cell": {"a": 7.569, "b": 9.478, "c": 10.832, "alpha": 89.54, "beta": 87.98, "gamma": 90.09}, "sites": [["C", "2i", 0.0316, 0.2609, 0.0746], ["C", "2i", 0.0177, 0.5547, 0.2989], ["C", "2i", 0.0407, 0.7967, 0.5408], ["C", "2i", 0.0337, 0.3164, 0.3942], ["C", "2i", 0.0548, 0.0957, 0.7838], ["C", "2i", 0.0407, 0.0186, 0.1563], ["C", "2i", 0.0649, 0.5639, 0.6368], ["C", "2i", 0.0512, 0.8537, 0.8639], ["C", "2i", 0.2045, 0.2491, 0.0333], ["C", "2i", 0.2177, 0.7896, 0.5045], ["C", "2i", 0.2313, 0.0745, 0.7442], ["C", "2i", 0.2189, 0.0107, 0.1136], ["C", "2i", 0.2441, 0.5622, 0.5984], ["C", "2i", 0.2983, 0.1237, 0.0532], ["C", "2i", 0.3099, 0.9468, 0.766], ["C", "2i", 0.3205, 0.6725, 0.5314], ["H", "2i", 0.0401, 0.1137, 0.4823], ["H", "2i", 0.044, 0.6435, 0.9392], ["H", "2i", 0.1537, 0.7604, 0.2046], ["H", "2i", 0.1543, 0.5446, 0.2648], ["H", "2i", 0.2689, 0.3358, 0.9837], ["H", "2i", 0.3071, 0.1594, 0.7014], ["H", "2i", 0.288, 0.7457, 0.8416], ["H", "2i", 0.2944, 0.9149, 0.1279], ["H", "2i", 0.3223, 0.4712, 0.6232], ["H", "2i", 0.3903, 0.6112, 0.9845], ["H", "2i", 0.4344, 0.1172, 0.019], ["H", "2i", 0.4464, 0.9263, 0.7387], ["H", "2i", 0.4577, 0.6692, 0.5002], ["H", "2i", 0.4352, 0.52, 0.8663], ["O", "2i", 0.3593, 0.5957, 0.8986], ["N", "2i", 0.0238, 0.7782, 0.2318], ["N", "2i", 0.0679, 0.3287, 0.7123], ["N", "2i", 0.224, 0.841, 0.8239], ["Cl", "2i", 0.2574, 0.3068, 0.3547], ["Cl", "2i", 0.3116, 0.9314, 0.4248], ["Cl", "2i", 0.4242, 0.6715, 0.1728]], "relaxed_in": "r²SCAN+rVV10", "before_relaxation": {"source": "a measured one from the Crystallography Open Database", "space_group": "P-1", "cell": {"a": 7.681, "b": 9.749, "c": 10.842, "alpha": 87.83, "beta": 87.17, "gamma": 87.15}, "sites": [["C", "2i", 0.0231, 0.2494, 0.0772], ["C", "2i", 0.038, 0.5525, 0.3012], ["C", "2i", 0.0395, 0.7951, 0.5451], ["C", "2i", 0.0416, 0.3138, 0.3936], ["C", "2i", 0.0435, 0.1021, 0.7822], ["C", "2i", 0.0452, 0.0109, 0.1581], ["C", "2i", 0.05, 0.5632, 0.6368], ["C", "2i", 0.0527, 0.8637, 0.8612], ["C", "2i", 0.1943, 0.2391, 0.0351], ["C", "2i", 0.2152, 0.7797, 0.5128], ["C", "2i", 0.2194, 0.0834, 0.7434], ["C", "2i", 0.2224, 0.0043, 0.115], ["C", "2i", 0.2286, 0.5533, 0.603], ["C", "2i", 0.2944, 0.1155, 0.0547], ["C", "2i", 0.3043, 0.9576, 0.7646], ["C", "2i", 0.3113, 0.6589, 0.54], ["H", "2i", 0.0246, 0.1217, 0.4742], ["H", "2i", 0.0441, 0.6672, 0.9353], ["H", "2i", 0.1536, 0.76, 0.2129], ["H", "2i", 0.156, 0.5424, 0.2712], ["H", "2i", 0.2456, 0.3151, 0.9926], ["H", "2i", 0.2794, 0.1566, 0.7029], ["H", "2i", 0.285, 0.7747, 0.837], ["H", "2i", 0.292, 0.9222, 0.1281], ["H", "2i", 0.2945, 0.4715, 0.6241], ["H", "2i", 0.408, 0.619, 0.9704], ["H", "2i", 0.4132, 0.1093, 0.0258], ["H", "2i", 0.4235, 0.9453, 0.7378], ["H", "2i", 0.4317, 0.6491, 0.5157], ["H", "2i", 0.433, 0.5432, 0.87], ["O", "2i", 0.3874, 0.6171, 0.8954], ["N", "2i", 0.042, 0.7739, 0.2336], ["N", "2i", 0.0488, 0.3319, 0.7112], ["N", "2i", 0.225, 0.8525, 0.8213], ["Cl", "2i", 0.264, 0.293, 0.3576], ["Cl", "2i", 0.3184, 0.9168, 0.4374], ["Cl", "2i", 0.4402, 0.6685, 0.1755]]}}, "measured": ["Measured at 120 K: a = 7.681 Å, b = 9.749 Å, c = 10.842 Å, α = 87.83°, β = 87.17° and γ = 87.15° (Wardell et al., Acta Crystallographica E, 2012; COD 2234474). The relaxed volume is 4.0% smaller. In the measured cell, the relaxed fractional coordinates put the farthest atom 0.32 Å from its measured place."], "notes_on_the_results": {"notes": ["DFT reaches this structure both by itself and after a learned potential has taken the relaxation's first steps. No distortion of lower symmetry was looked for, except any that an order of spins or orbitals brings, so the crystal may be unstable against one.", "The strongest bonds, judged by their lengths, form separate C₁₆H₁₂N₃Cl₂ and H₂O groups and single Cl atoms, and the shortest contact between those is H–O at 1.64 Å. Between atoms other than H it is O–N at 2.67 Å.", "No moments survive from a start with parallel spins.", "The band gap is indirect, from the zone-boundary point k = (0, 0, 0.5) to the zone-boundary point k = (0.5, 0, 0). The least direct gap lies at the zone-boundary point k = (0, 0, 0.5). Here k is in the reciprocal axes of the conventional cell."]}, "run_times": {"relaxation_and_ground_state": ["The learned potential PET-MAD, first guess at the structure, which DFT may not use (74 atoms): 52 s on 4 vCPUs (AMD EPYC).", "r²SCAN+rVV10 single point, 2 runs (74 atoms, 12 k-points, spin-polarised): 16 s each on 16 vCPUs (AMD EPYC).", "r²SCAN+rVV10 relaxation, 5 runs (74 atoms): from 12 s (12 k-points, 2 steps) to 80 s (12 k-points, 16 steps) on 16 vCPUs, summing to 3.8 min.", "r²SCAN+rVV10 single point with band energies, 3 runs (74 atoms, 12 k-points): from 20 s (bands at 30 k-points) to 28 s (bands at 83 k-points) on 16 vCPUs (AMD EPYC), summing to 69 s.", "Together these used 91 vCPU-minutes."]}}